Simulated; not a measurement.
{"formula": "BaCu2F8", "space_group": "C2", "property": "dielectric response", "method": {"name": "r²SCAN perturbation theory, at 0 K", "program": "dft", "known_error": "In our tests against measurements, in r²SCAN, electronic permittivities under 5, in transition metals' compounds, were typically 10% off (4 crystals), and static ones under 20 were 4% off (85, mostly measured at room temperature)."}, "notes": ["In our tests on crystals that have gaps under 1.5 eV and no Pb or Bi, the electronic permittivity was up to 40% off.", "Our six compounds of Cu had electronic permittivities 15 to 38% too high.", "The indices and the reflectance, at normal incidence, hold well below the gap and above the vibrations, and the polarisability is by Clausius and Mossotti's relation. A single permittivity is a mean over directions, and the single index and the reflectance follow from the mean electronic permittivity. The principal indices are listed lowest first, and the birefringence is their spread.", "Tensors have x along a and y in the plane of a and b, and a Born tensor is that of the atom at its site's listed position, with a row for each direction of the field. An element's sites are numbered in the structure's order.", "The listed frequencies are harmonic, at Γ and transverse, with each degenerate set given once. Stability away from Γ wasn't calculated.", "The static permittivity is for a cell that keeps its shape, so it leaves out any part from a piezoelectric strain.", "The remaining notes are on the crystal's structure and ground state.", "In our tests on oxides and fluorides of Cu or Ag that is beyond divalent, the gap in r²SCAN was typically 45 to 65% narrower than HSE06's, which may itself be too wide."], "caution": "Some of these results are doubtful; see the notes after them.", "values": {"static_permittivity": 6.85, "electronic_permittivity": 3.5, "ionic_permittivity": 3.35, "refractive_index": 1.87, "principal_refractive_indices": [1.717, 1.884, 2.003], "birefringence": 0.286, "reflectance_below_the_gap": 0.092, "electronic_polarisability_Å3_per_formula_unit": 17.9, "static_permittivity_tensor": [[5.98, 0, 0.08], [0, 7.35, 0], [0.08, 0, 7.24]], "electronic_permittivity_tensor": [[3.01, 0, -0.25], [0, 3.55, 0], [-0.25, 0, 3.95]], "born_charges_e": [{"site": "Ba", "mean": 2.81, "tensor": [[3.22, 0, 0.08], [0, 2.55, 0], [0.65, 0, 2.67]]}, {"site": "Cu", "mean": 1.92, "tensor": [[1.83, -0.13, -0.12], [0.22, 1.54, 0.34], [0.51, 0.06, 2.39]]}, {"site": "F1", "mean": -0.79, "tensor": [[-1.43, 0.05, 0.15], [-0.03, -0.46, 0.16], [-0.02, 0.23, -0.48]]}, {"site": "F2", "mean": -0.88, "tensor": [[-1.25, -0.38, -0.27], [-0.25, -0.92, -0.24], [-0.29, -0.28, -0.47]]}, {"site": "F3", "mean": -0.89, "tensor": [[-0.31, 0.02, 0.06], [-0.2, -0.68, -0.67], [-0.32, -0.24, -1.7]]}, {"site": "F4", "mean": -0.76, "tensor": [[-0.45, 0.17, 0.13], [0.48, -0.76, 0.56], [-0.21, 0.26, -1.08]]}], "infrared_active_frequencies_cm-1": [67, 70, 83, 91, 101, 116, 126, 144, 150, 156, 172, 196, 202, 215, 267, 276, 288, 295, 306, 308, 319, 322, 481, 482, 543, 553, 634, 637, 644, 653], "permittivity_that_each_adds": [0.08, 0.25, 0.69, 0.14, 0.4, 0.75, 0.04, 0.0, 0.1, 0.01, 0.01, 0.04, 0.06, 0.01, 0.17, 0.16, 0.01, 0.04, 0.02, 0.02, 0.04, 0.01, 0.0, 0.01, 0.0, 0.0, 0.12, 0.04, 0.11, 0.01], "other_optical_frequencies_cm-1": [], "highest_polar_longitudinal_frequency_cm-1": 686}, "structure": {"cell": {"a": 12.422, "b": 5.166, "c": 5.544, "beta": 112.14}, "sites": [["Ba", "2a", 0, 0, 0], ["Cu", "4c", 0.2479, 0.0694, 0.7447], ["F", "4c", 0.1072, 0.1801, 0.6924], ["F", "4c", 0.1096, 0.4564, 0.1944], ["F", "4c", 0.1922, 0.9054, 0.4419], ["F", "4c", 0.1947, 0.7482, 0.9613]], "relaxed_in": "r²SCAN", "starting_structure": "a calculated one from the Alexandria database"}, "ground_state": {"method": "r²SCAN", "program": "dft", "energy_above_hull_meV_per_atom": 64, "magnetic_order": "none"}, "notes_on_the_results": {"notes": ["The least direct gap is only 1.36 eV in r²SCAN, whose gaps are usually too narrow, so the electronic permittivity and the figures that grow with it may be too large. In our tests r²SCAN's ε∞ was 7% above measurement in GaAs, but 29% in Cu₂O, whose band edge has d states.", "Of the 3.35 that the ions add to the mean permittivity, 0.75 comes from the vibration at 116 cm⁻¹ (kinetic energy 57% Ba, 29% F and 14% Cu), 0.69 from that at 83 cm⁻¹ (55% Ba, 29% F and 16% Cu) and 0.40 from that at 101 cm⁻¹ (46% Ba, 43% F and 11% Cu). The lowest vibration that adds 0.1 or more is at 70 cm⁻¹ (77% F and 19% Ba), and adds 0.25. The polar vibrations' mean frequency, weighted by what each adds and taken over inverse squares, is 108 cm⁻¹.", "The lowest optical vibration's kinetic energy is 95% F, and the highest one's 62% F and 38% Cu."]}, "run_times": {"this_property": ["r²SCAN DFPT Γ-point phonons, permittivity and Born charges with their ground state (11 atoms, 128 k-points, further k-points of its own for the field's response): 59 s on 16 vCPUs (AMD EPYC)."]}}